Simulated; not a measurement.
{"formula": "Zr5NiAs3", "space_group": "P6_3/mcm", "property": "optical response and colour of a metal", "method": {"name": "r²SCAN", "program": "dft", "known_error": "In our tests on 21 metals, its reflectance near 633 nm missed the measured one by 4 percentage points in the median, but by 19 to 28 in copper, TiN and AuAl₂, and in an earlier test by 38 in VN."}, "notes": ["The spectrum is that of independent particles, without local fields or spin–orbit coupling. The free electrons' damping isn't calculated, but taken as 0.1 eV. The transitions between bands are smeared by 0.1 eV, and their lifetimes, which would smooth peaks and dips, are left out.", "A reflectance is a flat surface's at normal incidence, and the colour is that of its mirror reflection in daylight. They and ε are means over polarisations. The film is free-standing and has that mean ε, and the sunlight is AM1.5G. The sphere is far smaller than the wavelength, and a value for a range is a mean over photon energy.", "The lowest plasmon is taken as the first energy at which ε₁ rises through zero with an ε₂ under 2, or under 5 if that zero is sharp. The strongest peak of energy loss can lie far higher. Over 8 eV ε₁ often grazes zero, so the plasmon can be many eV wide, and another zero could have counted. Its energy hasn't been tested against measurement."], "values": {"unscreened_plasma_energy_of_free_electrons_eV": 3.38, "least_unscreened_plasma_energy_over_polarisations_eV": 2.21, "polarisation_of_plasmon_and_onset": "along c", "lowest_plasmon_eV": 18.23, "interband_onset_eV": null, "reflectance_percent": {"450 nm": 44, "550 nm": 52, "633 nm": 52, "650 nm": 52}, "permittivity_at_633_nm": {"ε1": 2.8, "ε2": 20}, "interband_ε2": {"0.5 eV": 57, "0.75 eV": 50, "1 eV": 35, "1.25 eV": 29, "1.5 eV": 21, "2 eV": 20, "3 eV": 13, "5 eV": 14}, "colour_CIELAB": {"L*": 77, "a*": -2, "b*": 7, "C*": 7}, "sunlight_absorbed_by_an_opaque_piece_percent": 45, "daylight_through_a_10_nm_film_percent": 25, "width_of_hyperbolic_range_eV": 0.0, "absorption_of_a_small_sphere_in_water_um2_per_um3": {"400 to 700 nm": 15, "700 to 1350 nm": 5.3}, "mean_interband_ε2_from_800_to_2500_nm": 38}, "structure": {"cell": {"a": 8.215, "c": 5.585}, "sites": [["Zr", "4d", "1/3", "2/3", 0], ["Zr", "6g", 0.2649, 0, 0.25], ["Ni", "2b", 0, 0, 0], ["As", "6g", 0.6152, 0, 0.25]], "relaxed_in": "r²SCAN", "starting_structure": "a guess, made by putting other elements into another crystal's structure, and relaxing or resizing it with learned potentials"}, "ground_state": {"method": "r²SCAN", "program": "dft", "energy_above_hull_meV_per_atom": 82, "magnetic_order": "none"}, "notes_on_the_results": {"notes": ["The free electrons' plasma energy is 3.38 eV (2.2 across c and 5.0 along c). The plasmon is given for light polarised along c, where the crystal conducts best. That polarisation's ε₁ first rises through zero at 2.71 eV, but with an ε₂ of 14 that is too damped to count as a plasmon. The lowest zero that is sharp, or has little loss, is the plasmon at 18.23 eV.", "For light polarised along c, the ε₂ of the transitions between bands is already over 1 at 0.3 eV, the lowest energy that is looked at, so no onset is given. A clear window, in which it stays under 1 just above the plasmon, is looked for only where the plasmon lies under 5 eV.", "At 633 nm, by axis, ε is 4.6 + 21i across c and −0.66 + 19i along c. Depending on the polarisation, it reflects 51% across c and 54% along c, a contrast of 3 points.", "The absorption of a small sphere of it in water has no strong, clear peak between 0.5 and 5 eV, but rises to 36 μm² per μm³ by 5 eV. The sphere's plasmon needs ε₁ near −3.5 and a small ε₂.", "From 0.41 eV to 2.70 eV, ε₁ is negative for one polarisation and positive for another, and that is the widest of several such stretches. But to count as hyperbolic it has to be larger in size than ε₂ in both, and no such range is 0.05 eV wide. Within that stretch it comes nearest at 1.64 eV, where ε is 5.5 + 21i across c and −6.1 + 19i along c."]}, "run_times": {"this_property": ["r²SCAN single point with independent-particle optics (18 atoms, 216 k-points, 282 bands, k·p interpolation between the k-points): 7.3 min on 4 vCPUs (Intel Xeon)."]}}